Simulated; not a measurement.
{"formula": "C22H32NiO4P2S4", "space_group": "P-1", "property": "spin–orbit splittings at the band edges", "method": {"name": "r²SCAN with spin–orbit coupling", "program": "dft", "known_error": "In our tests on 11 semiconductors with no atom heavier than tellurium, r²SCAN's split-off energies were typically 5% under the measured ones (in Carrier and Wei, arXiv:cond-mat/0403409), while its gaps are usually too narrow, and its spin splittings have had only one test against measurement (Sakano et al., arXiv:1205.3005)."}, "notes": ["The bands, and so the gap, were made self-consistent with spin–orbit coupling, with no atom moved.", "The crystal has an inversion, which with time reversal keeps every level twofold, so no band's spins are split.", "Coordinates of k are in the reciprocal axes of the conventional cell."], "caution": "The crystal's structure or ground state is in some doubt; see the notes after the results.", "values": {"r²SCAN_gap_without_the_coupling_eV": 1.75, "r²SCAN_gap_with_the_coupling_eV": 1.72, "valence_top_at": "zone-boundary point k = (0, 0.5, −0.5)", "conduction_bottom_at": "zone-boundary point k = (0.5, 0, −0.5)", "valence_split_off_energy_eV": 0.17, "valence_spin_splitting_meV": 0, "valence_spin_splitting_coefficient_α_eV_Å": 0, "conduction_spin_splitting_meV": 0, "conduction_spin_splitting_coefficient_α_eV_Å": 0}, "structure": {"cell": {"a": 7.776, "b": 8.308, "c": 11.043, "alpha": 111.63, "beta": 100.78, "gamma": 92.73}, "sites": [["Ni", "1a", 0, 0, 0], ["H", "2i", 0.1034, 0.4675, 0.8375], ["H", "2i", 0.0872, 0.4346, 0.3174], ["H", "2i", 0.1191, 0.0644, 0.3997], ["H", "2i", 0.1515, 0.4396, 0.5231], ["H", "2i", 0.2284, 0.71, 0.0371], ["H", "2i", 0.3146, 0.9654, 0.5561], ["H", "2i", 0.3364, 0.3876, 0.4489], ["H", "2i", 0.3505, 0.5649, 0.749], ["H", "2i", 0.3077, 0.0355, 0.1571], ["H", "2i", 0.3465, 0.6677, 0.1726], ["H", "2i", 0.3794, 0.3449, 0.6643], ["H", "2i", 0.4162, 0.9994, 0.2988], ["H", "2i", 0.3963, 0.5714, 1.0128], ["H", "2i", 0.469, 0.8744, 0.7675], ["H", "2i", 0.4881, 0.1399, 0.975], ["H", "2i", 0.4629, 0.4847, 0.3215], ["C", "2i", 0.0086, 0.1943, 0.7276], ["C", "2i", -0.0145, 0.6286, 0.2498], ["C", "2i", 0.0942, 0.5725, 0.3369], ["C", "2i", 0.1127, 0.9267, 0.3822], ["C", "2i", 0.2118, 0.6949, 0.4486], ["C", "2i", 0.2226, 0.8721, 0.4694], ["C", "2i", 0.2925, 0.4773, 0.5351], ["C", "2i", 0.3582, 0.6887, 0.0823], ["C", "2i", 0.3965, 0.476, 0.6642], ["C", "2i", 0.434, 0.0128, 0.207], ["C", "2i", 0.5114, 0.1525, 0.8839], ["P", "2i", 0.1583, 0.1317, 0.8412], ["O", "2i", 0.3186, 0.6526, 0.5404], ["O", "2i", 0.3419, 0.1818, 0.8127], ["S", "2i", 0.1062, 0.8813, 0.8179], ["S", "2i", 0.1421, 0.2564, 0.0323]], "relaxed_in": "r²SCAN+rVV10", "starting_structure": "a measured one from the Crystallography Open Database"}, "ground_state": {"method": "r²SCAN+rVV10", "program": "dft", "energy_above_hull_meV_per_atom": 132, "magnetic_order": "none"}, "notes_on_the_results": {"notes": ["Without the coupling, the valence edge at the zone-boundary point k = (0.5, −0.5, 0) has three levels within 123 meV. With it, the second pair of levels there lies 40 meV lower than the first, and the third 216 meV lower. That fits one threefold level which the crystal field has split, with a split-off energy of 172 meV, though the levels' orbitals weren't examined.", "Without the coupling, the conduction edge isn't a threefold level that lies clear of the other bands, so it gets no split-off energy.", "The remaining notes are on the crystal's structure and ground state.", "Its volume ends 7% smaller than in the measured structure from which it began. The calculation leaves out thermal and zero-point expansion.", "In our tests on crystals of molecules, so narrow a gap in r²SCAN+rVV10 was typically 40 to 50% narrower than HSE06's."]}, "run_times": {"this_property": ["r²SCAN single point, 2 runs (65 atoms): 15 s (72 k-points) and 16 s (18 k-points) on 16 vCPUs.", "r²SCAN single point with band energies, 2 runs (65 atoms, 18 k-points): 15 s (bands at 52 k-points) and 24 s (bands at 80 k-points) on 16 vCPUs (AMD EPYC).", "r²SCAN+SOC single point with band energies (65 atoms, 18 k-points, with a search for the band edges over many further k-points): 28 s on 16 vCPUs (Intel Xeon).", "Together these used 26 vCPU-minutes."]}}